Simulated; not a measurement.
{"material": "amorphous SiO₂/largely crystalline HfO₂ with an oxide layer of 50% C and 50% Y", "family": "dipole layers between amorphous silica and largely crystalline hafnia", "design": {"dopant": "Y", "codopant": "C", "share": 50}, "added_cations_1e14_per_cm2": {"C": 3.63, "Y": 3.63}, "method": "Learned potentials made this structure. NEP89 quenched the two films, and PET-MAD relaxed them, and then, with every mass set to 25 u, melted the middle of the stack at 5000 K, held it at 3200 K for 4.5 ps, cooled it to 1400 K in 9 ps and then to 100 K, and relaxed it. r²SCAN at 500 eV (PAW, Γ point, dipole correction) then relaxed it for up to 12 steps, towards 0.12 eV/Å. Atoms tagged 0 stayed where the potentials put them, and those tagged 2 moved as one body. The undoped stacks' and crystalline oxides' values were calculated beforehand in the DFT code, with the same PAW files. A threshold shift is the vacuum step of a blank, which is the same stack with a layer of HfO₂, less this stack's. In trials with C alone, no chain of bonds joined the silica to the hafnia in 12 of 16 cells. The shift of such a cell is that of two separate faces with the oxide between them, and not of a bonded gate stack. About half of the carbon was free CO₂.", "check_against_measurements": "This method missed its check: for six elements, differences between mean shifts were 0.32 V off, where 0.25 was allowed and predicting no change gives 0.44. That supports a large change's direction, and not its size. The other quantities are unchecked. No measured shift was compared for C. Measured with Y alone, in other stacks: −0.14 V for 0.1 nm of its oxide, and −0.22 V for 0.7 nm (Zheng et al., IEEE Transactions on Electron Devices, 2022).", "limits": "There is no silicon channel, gate metal or fixed charge, and the layer was put at the interface by hand. The potentials have no explicit long-range electrostatics. PET-MAD's energies favour large dipoles more than r²SCAN's do, so it probably exaggerates differences between layers. The slab's free faces can set its gap. The melt's height is fixed by an assumed volume for each oxide, which the added thickness mostly repeats.", "note": "This is one small glass. Its step scatters from glass to glass by 0.6 to 1.2 V, depending on the layer, so only the mean of many is a prediction. A state's shares are as the DFT code divides it among the atoms, and another division would give other shares.", "zero_of_the_shifts": "The blank only adds HfO₂ to HfO₂, which should shift nothing, yet its vacuum step lies 0.26 ± 0.05 V from that of the stack with no layer, for an unknown cause. So the zero of these shifts is unsure by about that much, and those from the blank were mostly more negative than the measured ones.", "threshold_shift_of_all_cells_V": {"mean": -0.481, "standard_error": 0.088, "cells": 124, "mean_from_the_stack_with_no_layer": -0.215}, "r2SCAN": {"vacuum_step_hafnia_less_silica_eV": -0.739, "slab_gap_eV": 4.141, "highest_filled_state_shares": {"Si": 0.01, "O": 0.95, "Hf": 0.02, "Y": 0.01, "C": 0.0}, "lowest_empty_state_shares": {"Si": 0.0, "O": 0.45, "Hf": 0.55, "Y": 0.0, "C": 0.0}, "threshold_shift_V": -0.801, "largest_force_left_eV_per_angstrom": 0.139, "dopants": {"C": {"effective_coordination_number": 2.71, "oxygen_bond_angstrom": 1.249, "share_of_its_oxygens_on_Si": 0.0, "share_of_its_oxygens_on_Hf": 0.45}, "Y": {"effective_coordination_number": 5.4, "oxygen_bond_angstrom": 2.289, "share_of_its_oxygens_on_Si": 0.38, "share_of_its_oxygens_on_Hf": 0.54}}, "Si_O_Si_bridges": 44, "oxygens_on_one_Si": 8, "O_O_bonds": 0}, "structure_from_the_learned_potentials": {"cell_angstrom": [10.5, 10.5, 30.0], "elements": "Si O Si O O O O Si Si Si O Si Si O O O O O Si O O O Si Si O O Si O O Si Si O Si O O O O O Si O O Si O O O O O Si Si O O O O Si Si O O O O O O Si Si O O O O Si O Si O O O Hf Hf O Hf Hf O Hf Hf O O O O O O O O O Hf Hf Hf O O O O O O O Hf Hf Hf Hf O O O O Hf O O O Hf O O Hf O O O O O Hf O O O O O Hf O O O O Hf O Hf Hf Hf Hf O O O O O Hf Y O O O O O O C O O O O C O O Y O Y C Y C O", "tags": "1111100100001101100111010101011000010011100001010010110000011100101110112221112112112111112221111212111212121111121222121121221211121111121112211111111111111111111111", "positions_angstrom": [[6.077, 6.749, 9.442], [9.364, 8.869, 17.124], [1.695, 4.36, 10.63], [4.452, 2.458, 12.415], [7.071, 0.579, 9.418], [4.228, 0.771, 6.025], [3.615, 0.023, 8.38], [10.289, 6.554, 10.222], [8.544, 1.323, 6.141], [1.654, 8.799, 6.645], [7.317, 7.693, 6.122], [6.32, 3.353, 6.177], [7.82, 7.349, 11.644], [8.26, 1.148, 12.161], [10.498, 6.438, 8.566], [6.573, 7.684, 10.64], [8.729, 6.452, 10.632], [3.289, 8.769, 6.476], [4.272, 9.977, 6.994], [8.113, 10.124, 14.288], [3.499, 0.067, 11.693], [8.662, 8.662, 12.065], [1.027, 1.058, 5.856], [6.401, 2.061, 9.237], [3.034, 5.487, 8.042], [5.068, 1.793, 10.132], [7.544, 6.204, 6.765], [0.327, 8.797, 13.757], [8.376, 9.32, 8.005], [4.759, 1.004, 11.596], [8.446, 2.598, 11.484], [3.107, 3.1, 7.151], [0.102, 6.146, 6.986], [7.594, 2.522, 5.592], [7.888, 10.376, 5.725], [10.0, 2.384, 10.938], [9.104, 5.886, 6.458], [1.35, 9.315, 8.187], [2.913, 2.784, 13.057], [9.72, 10.477, 9.906], [0.384, 5.228, 10.927], [2.081, 4.222, 7.686], [1.308, 1.248, 7.462], [0.946, 4.78, 6.679], [2.177, 1.953, 5.078], [2.025, 3.286, 11.762], [8.712, 1.345, 7.785], [7.236, 0.57, 13.332], [7.343, 9.203, 6.725], [6.665, 4.953, 6.184], [4.324, 2.604, 16.707], [1.139, 9.95, 5.598], [5.966, 0.174, 12.346], [3.852, 5.883, 9.37], [8.544, 0.18, 8.909], [5.803, 9.532, 7.117], [6.145, 2.661, 7.655], [0.892, 7.412, 6.337], [7.179, 6.339, 8.344], [7.401, 2.99, 10.218], [1.53, 3.728, 9.134], [0.214, 0.925, 10.762], [2.012, 0.276, 8.573], [4.918, 3.121, 5.34], [2.899, 5.481, 10.589], [10.025, 1.533, 5.496], [1.609, 0.955, 9.964], [10.27, 8.862, 12.248], [5.366, 5.28, 9.918], [3.613, 2.255, 5.851], [4.594, 7.301, 8.979], [0.423, 10.408, 12.018], [2.034, 9.686, 23.073], [9.04, 8.015, 24.203], [0.301, 5.578, 22.595], [2.675, 7.334, 18.405], [9.097, 2.697, 21.968], [6.97, 6.256, 14.959], [9.05, 4.589, 23.1], [4.098, 7.072, 17.055], [5.445, 7.589, 20.404], [7.291, 6.77, 24.331], [5.758, 5.606, 16.559], [7.152, 1.099, 21.73], [5.538, 1.623, 23.778], [9.046, 1.779, 20.021], [9.337, 9.6, 20.012], [7.147, 3.178, 16.822], [0.309, 3.721, 21.518], [3.948, 8.884, 20.547], [3.781, 0.287, 23.61], [7.282, 0.287, 23.622], [5.538, 8.023, 24.197], [8.909, 4.164, 18.587], [3.793, 3.622, 21.602], [2.252, 1.54, 13.769], [2.037, 1.725, 20.041], [3.793, 9.209, 24.913], [5.489, 7.046, 18.538], [9.041, 1.619, 23.793], [0.305, 0.579, 19.73], [7.876, 3.235, 14.845], [3.437, 0.206, 19.87], [3.801, 5.582, 22.593], [3.776, 6.265, 20.706], [2.04, 1.623, 23.775], [7.32, 6.223, 20.598], [2.029, 7.116, 22.396], [5.757, 2.097, 17.939], [3.883, 1.082, 21.738], [0.254, 6.724, 20.551], [1.847, 10.099, 15.88], [2.035, 2.67, 21.961], [5.551, 4.595, 23.09], [0.326, 6.173, 16.848], [0.28, 0.285, 23.62], [5.531, 7.115, 22.391], [3.79, 6.768, 24.334], [8.481, 7.207, 18.314], [0.286, 9.205, 24.922], [5.837, 3.431, 19.316], [7.527, 0.228, 19.929], [7.28, 9.208, 24.922], [0.611, 3.873, 16.925], [2.05, 4.593, 23.092], [0.291, 6.764, 24.34], [7.321, 3.633, 21.651], [7.306, 5.579, 22.593], [4.936, 7.082, 14.686], [7.549, 0.967, 18.054], [7.046, 8.83, 20.427], [5.54, 9.688, 23.061], [4.357, 4.232, 15.647], [3.13, 5.508, 16.43], [9.024, 2.437, 17.733], [8.916, 7.643, 20.35], [5.546, 2.739, 22.021], [2.037, 8.018, 24.202], [2.937, 0.011, 17.81], [5.386, 0.616, 19.378], [0.26, 1.161, 21.821], [9.044, 7.112, 22.395], [9.034, 9.682, 23.076], [2.172, 7.589, 20.251], [9.899, 10.36, 15.556], [10.44, 0.958, 17.841], [1.606, 9.55, 20.022], [9.274, 2.041, 15.656], [7.727, 7.65, 16.272], [3.267, 4.029, 13.994], [6.06, 4.427, 14.348], [4.283, 7.106, 13.532], [6.659, 1.787, 14.219], [8.055, 3.688, 12.606], [8.483, 5.104, 15.258], [0.372, 7.871, 11.041], [8.548, 7.923, 17.216], [3.382, 7.963, 13.364], [3.711, 9.012, 16.361], [2.38, 9.923, 13.442], [7.27, 6.517, 12.901], [7.026, 5.12, 18.445], [2.806, 9.878, 16.705], [5.812, 4.451, 12.223], [0.48, 5.034, 16.886], [4.591, 6.255, 12.643]]}, "structure_after_r2SCAN": {"cell_angstrom": [10.5, 10.5, 30.0], "elements": "Si O Si O O O O Si Si Si O Si Si O O O O O Si O O O Si Si O O Si O O Si Si O Si O O O O O Si O O Si O O O O O Si Si O O O O Si Si O O O O O O Si Si O O O O Si O Si O O O Hf Hf O Hf Hf O Hf Hf O O O O O O O O O Hf Hf Hf O O O O O O O Hf Hf Hf Hf O O O O Hf O O O Hf O O Hf O O O O O Hf O O O O O Hf O O O O Hf O Hf Hf Hf Hf O O O O O Hf Y O O O O O O C O O O O C O O Y O Y C Y C O", "tags": "1111100100001101100111010101011000010011100001010010110000011100101110112221112112112111112221111212111212121111121222121121221211121111121112211111111111111111111111", "positions_angstrom": [[6.081, 6.807, 9.416], [9.279, 9.159, 16.909], [1.661, 4.366, 10.613], [4.325, 2.462, 12.21], [7.08, 0.578, 9.432], [4.228, 0.771, 6.025], [3.615, 0.023, 8.38], [10.339, 6.692, 10.201], [8.544, 1.323, 6.141], [1.654, 8.799, 6.645], [7.317, 7.693, 6.122], [6.32, 3.353, 6.177], [7.863, 7.592, 11.527], [8.189, 1.35, 12.089], [10.498, 6.438, 8.566], [6.615, 7.843, 10.501], [8.787, 6.61, 10.616], [3.289, 8.769, 6.476], [4.272, 9.977, 6.994], [7.991, 10.388, 14.233], [3.433, 0.04, 11.648], [8.69, 8.941, 11.858], [1.027, 1.058, 5.856], [6.384, 2.045, 9.2], [3.034, 5.487, 8.042], [5.019, 1.744, 10.018], [7.544, 6.204, 6.765], [0.315, 8.911, 13.639], [8.376, 9.32, 8.005], [4.675, 0.989, 11.48], [8.39, 2.765, 11.361], [3.107, 3.1, 7.151], [0.102, 6.146, 6.986], [7.594, 2.522, 5.592], [7.888, 10.376, 5.725], [9.934, 2.52, 10.794], [9.104, 5.886, 6.458], [1.35, 9.315, 8.187], [2.875, 2.836, 12.956], [9.778, 10.559, 9.846], [0.497, 5.409, 10.93], [2.081, 4.222, 7.686], [1.308, 1.248, 7.462], [0.946, 4.78, 6.679], [2.177, 1.953, 5.078], [1.836, 3.254, 11.75], [8.712, 1.345, 7.785], [7.138, 0.803, 13.246], [7.343, 9.203, 6.725], [6.665, 4.953, 6.184], [4.198, 2.945, 16.519], [1.139, 9.95, 5.598], [5.914, 0.277, 12.277], [3.891, 5.848, 9.356], [8.544, 0.18, 8.909], [5.803, 9.532, 7.117], [6.145, 2.661, 7.655], [0.892, 7.412, 6.337], [7.179, 6.339, 8.344], [7.339, 3.051, 10.103], [1.474, 3.755, 9.118], [0.21, 1.081, 10.693], [2.012, 0.276, 8.573], [4.918, 3.121, 5.34], [3.053, 5.255, 10.598], [10.025, 1.533, 5.496], [1.627, 1.039, 9.929], [10.29, 9.054, 12.134], [5.426, 5.316, 9.889], [3.613, 2.255, 5.851], [4.565, 7.299, 8.982], [0.392, 10.634, 12.001], [1.944, 10.085, 22.704], [8.95, 8.413, 23.834], [0.21, 5.977, 22.226], [2.58, 7.763, 18.014], [9.004, 3.1, 21.617], [6.911, 6.577, 14.766], [8.959, 4.987, 22.731], [3.992, 7.441, 16.681], [5.346, 8.002, 20.04], [7.2, 7.168, 23.962], [5.614, 5.899, 16.357], [7.085, 1.504, 21.367], [5.448, 2.021, 23.408], [8.96, 2.162, 19.658], [9.263, 9.968, 19.691], [7.037, 3.519, 16.611], [0.221, 4.114, 21.156], [3.824, 9.257, 20.27], [3.691, 0.686, 23.241], [7.192, 0.685, 23.253], [5.447, 8.422, 23.828], [8.8, 4.556, 18.35], [3.693, 4.029, 21.238], [2.306, 1.661, 13.823], [1.951, 2.093, 19.677], [3.702, 9.608, 24.544], [5.378, 7.556, 18.152], [8.95, 2.017, 23.424], [0.226, 0.945, 19.408], [7.806, 3.569, 14.568], [3.356, 0.562, 19.555], [3.71, 5.98, 22.224], [3.693, 6.648, 20.317], [1.949, 2.021, 23.406], [7.189, 6.606, 20.242], [1.939, 7.514, 22.027], [5.678, 2.39, 17.667], [3.799, 1.486, 21.367], [0.168, 7.103, 20.19], [1.586, 10.384, 15.773], [1.949, 3.068, 21.595], [5.46, 4.994, 22.721], [0.235, 6.49, 16.717], [0.189, 0.683, 23.251], [5.44, 7.514, 22.022], [3.7, 7.166, 23.965], [8.342, 7.486, 18.02], [0.196, 9.603, 24.553], [5.744, 3.634, 19.149], [7.448, 0.58, 19.603], [7.189, 9.606, 24.553], [0.475, 4.18, 16.702], [1.959, 4.991, 22.723], [0.2, 7.162, 23.971], [7.247, 4.048, 21.295], [7.215, 5.978, 22.224], [4.873, 7.402, 14.443], [7.484, 1.276, 17.717], [6.978, 9.198, 20.122], [5.449, 10.086, 22.692], [4.295, 4.546, 15.443], [3.02, 5.852, 16.066], [8.92, 2.826, 17.484], [8.825, 8.025, 20.007], [5.462, 3.152, 21.603], [1.946, 8.417, 23.833], [2.984, 0.286, 17.481], [5.32, 0.872, 19.044], [0.166, 1.559, 21.458], [8.953, 7.51, 22.026], [8.944, 10.081, 22.707], [2.079, 7.96, 19.876], [9.787, 10.738, 15.432], [10.33, 1.315, 17.523], [1.523, 9.921, 19.642], [9.179, 2.407, 15.4], [7.594, 8.034, 16.013], [3.425, 4.201, 13.632], [6.007, 4.74, 14.167], [4.212, 7.306, 13.292], [6.532, 2.092, 14.025], [8.016, 3.913, 12.432], [8.387, 5.4, 15.143], [0.416, 8.051, 10.943], [8.426, 8.246, 16.958], [3.17, 7.975, 13.135], [3.524, 9.373, 15.835], [2.35, 9.99, 13.478], [7.336, 6.896, 12.843], [6.91, 5.441, 18.214], [2.671, 10.196, 16.407], [5.448, 4.488, 12.139], [0.351, 5.346, 16.714], [4.659, 6.514, 12.404]]}, "run_times": ["melt and quench of 2 cells with the learned potential PET-MAD, 64 runs (166 atoms): 2,106 to 6,745 s each on 4 vCPUs (AMD EPYC, Intel Xeon).", "r²SCAN relaxation, 125 runs (166 atoms): 161 to 999 s each on 16 vCPUs (AMD EPYC, Intel Xeon).", "HSE06 single point, 4 runs (166 atoms): 435 to 1,223 s each on 16 vCPUs (AMD EPYC, Intel Xeon)."]}